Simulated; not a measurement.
{"formula": "BaScAu2Sb2", "space_group": "P-3m1", "property": "electric field gradients and quadrupole couplings", "method": {"name": "r²SCAN+rVV10", "program": "dft", "known_error": "These runs use's own PAW data, which differ from the ground state's."}, "notes": ["The gradients are for atoms at rest. Vzz is the tensor's principal value of largest size. A coupling is the size of eQVzz/h, for the isotope's tabulated quadrupole moment Q (Stone, IAEA, INDC(NDS)-0833, 2021).", "Spin–orbit coupling is left out, which can move the gradients at and beside Au and Sb. In our tests it moved some heavy elements' by next to nothing, and Bi's in Bi₂Se₃ by over half."], "caution": "Some of these results are doubtful; see the notes after them.", "structure": {"cell": {"a": 4.63, "c": 8.331}, "sites": [["Ba", "1a", 0, 0, 0], ["Sc", "1b", 0, 0, 0.5], ["Au", "2d", "1/3", "2/3", 0.3385], ["Sb", "2d", "1/3", "2/3", 0.7301]], "relaxed_in": "r²SCAN+rVV10", "starting_structure": "a calculated one from the Alexandria database"}, "values": {"sites": {"Ba": {"Vzz_1e21_V_per_m2": -1.72, "asymmetry": 0.0, "isotope": "137Ba", "quadrupole_coupling_size_MHz": 9.83, "highest_NQR_line_MHz": 4.91}, "Sc": {"Vzz_1e21_V_per_m2": 1.27, "asymmetry": 0.0, "isotope": "45Sc", "quadrupole_coupling_size_MHz": 6.74, "highest_NQR_line_MHz": 1.44}, "Au": {"Vzz_1e21_V_per_m2": 23.4, "asymmetry": 0.0, "Vzz_axis": "along c", "isotope": "197Au", "quadrupole_coupling_size_MHz": 309, "highest_NQR_line_MHz": 154}, "Sb": {"Vzz_1e21_V_per_m2": -9.07, "asymmetry": 0.0, "isotope": "121Sb", "quadrupole_coupling_size_MHz": 119, "highest_NQR_line_MHz": 35.7}}}, "ground_state": {"method": "r²SCAN+rVV10", "program": "dft", "energy_above_hull_meV_per_atom": 92, "magnetic_order": "none"}, "notes_on_the_results": {"notes": ["By Löwdin's projections in the DFT code, Au's d orbitals hold 9.66 electrons, and dxy + dx²−y² − (dxz + dyz)/2 − dz² is −0.07, with z along the axis of Vzz. These counts move charge from anions to cations, so they compare only between sites with like neighbours, and to about 0.03 electron. A positive imbalance makes Vzz more positive, but uneven p orbitals, which aren't counted, often outweigh it.", "The gradient at Au is less sure than the known error says. Those of linear gold(I) were 11 to 38% too small, and those of square-planar gold(III) up to 1.9 mm/s off, most of all where the measured one is near zero.", "At Ba, Sc and Sb, a coarser mesh of k-points may change the gradient by up to a quarter, or by 0.04 × 10²¹ V/m² where it is small."]}, "run_times": {"this_property": ["r²SCAN+rVV10 single point with electric field gradients (6 atoms, 3,000 k-points): 70 s on 4 vCPUs (Intel Xeon).", "r²SCAN+rVV10 single point with electric field gradients on a coarser k-mesh as a check (6 atoms, 1,536 k-points): 59 s on 4 vCPUs (Intel Xeon).", "r²SCAN+rVV10 single point (6 atoms, 648 k-points): 22 s on 4 vCPUs (Intel Xeon).", "Together these used 10 vCPU-minutes."]}}